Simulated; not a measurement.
{"step": "CHCCHO* → CHCCH* + O*", "face": "Rh(100)", "about": "Part of a network of reactions for the thermal atomic layer deposition of Rh on itself. The slab was cut from the crystal at rev-vdW-DF2's lattice (a = 3.811 Å), and is 7.6 Å thick, with its lowest 60% of atoms held. In rev-vdW-DF2 its surface energy is 14% above that of the lowest face that was tried, (111). In rev-vdW-DF2's tests of this slab with Cl, CO and an adatom, a finer k-mesh than the energies' moved an energy of adsorption by up to 0.01 eV (0.6%), a wider cell (where the site was the same) by 0.007 eV (0.4%), and more held layers by 0.02 eV (1.1%), where the percentages are of those energies' mean size.", "method": "Plane-wave PAW DFT in our DFT code. rev-vdW-DF2 made the structures and vibrations, from starts that learned potentials proposed, and r²SCAN+rVV10, optB88-vdW and RPBE are single points on those structures. optB88-vdW is close kin to rev-vdW-DF2, so their agreement shows little, and RPBE has no dispersion, so it binds large fragments too weakly. A star marks what is adsorbed. Each fragment is alone in its cell on a clean face, where a film that grows is crowded and rough. Energies are electronic, with no zero-point energy unless they say so. The slab is Rh80, with its lowest 48 atoms held, in a cell of 1.16 nm² by 22.5 Å, with a dipole correction. Its k-mesh is 2×2 shifted for structures and 3×3 for energies, which are extrapolated from a Gaussian smearing of 0.2 eV. Each energy had a search for lower electronic states. rev-vdW-DF2's also tested for a magnet, and the other methods have spin only where it found one. Wavenumbers are with the slab held still, so by the reduced mass the stretch of a bond to one of its atoms is too low, by up to about half where that atom is much the lighter. Reactants and products are each at their lowest found, and apart, from runs that aren't among those timed here. Free molecules and solids were relaxed in rev-vdW-DF2 too, in cells and meshes of their own, and each method has one cutoff for them and the slab. Atoms count as bonded within 1.22 times the sum of their covalent radii plus 0.1 Å, and hollows of different stacking aren't told apart.", "search": "The learned potential PET-MAD began 18 scans and 40 guesses with the bonds half made, and refined the lowest, which it also tried at 24 other places. Another learned potential climbed from 32 copies of the lowest tops. DFT tried 2 of the lowest paths, and a lower one may exist. Moves between sites and conformers are taken to be faster than the step. One calculator jumped between all these structures, which is the likely cause of any warning on its trajectory's energy.", "known_errors": ["Against 15 barriers of small molecules on Ru, Rh, Ir and NiAl, derived from measurements (three are those of functionals that match molecular beams, one of them RPBE), the mean absolute error was 0.41 eV (46% of the mean size) in rev-vdW-DF2, 0.50 (55%) in r²SCAN+rVV10, 0.35 (39%) in optB88-vdW and 0.16 (18%) in RPBE. On average rev-vdW-DF2 put the 7 from the gas 0.56 eV (77%) too low, the 5 splittings on the surface 0.29 eV (31%) too low and the 3 recombinations 0.28 eV (22%) too high. In rev-vdW-DF2, 29 differences between them of over 0.2 eV (0.87 on average) were 58% off, and 86% had the right sign. So rev-vdW-DF2 missed our pass mark (0.2 eV and 25%, with differences under 50% off and 85% right in sign). RPBE met it. Trends between faces are barely tested. No measured case had a halogen, a precursor or a large ligand, or was on Mo or a silicide.", "A random 162 steps were searched again on PET-MAD alone, about three times as hard and from another seed. In rev-vdW-DF2 its top was over 0.1 eV lower (about 14% of a typical barrier) in 24, and that much higher in 11. Only 10 of the lower ones were converged saddles that lead to the products, and those were at most 0.5 eV lower.", "As a test of the program alone, VASP made r²SCAN+rVV10 single points on the same structures for 1099 steps of smaller fragments without spin. Its barriers differed from our DFT code's by a mean 0.004 eV (0.6% of their mean size), and by at most 0.03."], "outcome": "The top is a saddle that was converged on DFT's forces, with a negative curvature along its mode. DFT relaxations from its two sides gave the structures before and after it. Those could stop at 0.05 eV/Å, so either may be a shelf and no true minimum.", "top_above_the_reactants_eV": {"rev-vdW-DF2": 1.14, "r²SCAN+rVV10": 1.24, "optB88-vdW": 1.12, "RPBE": 1.15, "range": "0.12 eV, 10% of their mean size (0.12 eV without RPBE)"}, "top_above_the_free_molecule_eV": {"rev-vdW-DF2": -2.92, "r²SCAN+rVV10": -3.34, "optB88-vdW": -2.76, "RPBE": -1.54, "range": "1.80 eV, 68% of their mean size (0.58 eV without RPBE)", "signs": "agree"}, "reaction_energy_eV": {"rev-vdW-DF2": 0.19, "r²SCAN+rVV10": 0.14, "optB88-vdW": 0.2, "RPBE": 0.22, "range": "0.08 eV, 43% of their mean size (0.06 eV without RPBE)", "signs": "agree"}, "rates": {"about": "By transition-state theory, at kT/h over the highest in free energy of the top and the two sides, with no tunnelling, diffusion or count of equivalent paths. Where two fragments meet, a constant is per site, and is to be multiplied by both coverages. The adsorbate's atoms vibrate harmonically on a rigid slab, with imaginary modes and those under 50 cm⁻¹ raised to that, which understates the entropy of what is loosely bound.", "°C": [200, 300, 400], "forward": {"rev-vdW-DF2_zero_point_change_to_the_top_eV": -0.07, "rev-vdW-DF2_prefactor_over_the_top_at_300_°C_per_s": "8.2e+12", "log10_rate_constant_per_s": {"rev-vdW-DF2": [1.5, 3.5, 5.0], "r²SCAN+rVV10": [0.3, 2.6, 4.2], "optB88-vdW": [1.7, 3.7, 5.1], "RPBE": [1.3, 3.4, 4.9], "range": [1.4, 1.1, 0.9], "range_without_RPBE": [1.4, 1.1, 0.9]}}, "backward": {"rev-vdW-DF2_zero_point_change_to_the_top_eV": 0.01, "rev-vdW-DF2_prefactor_over_the_top_at_300_°C_per_s": "1.7e+12", "log10_rate_constant_per_s": {"rev-vdW-DF2": [2.0, 3.8, 5.0], "r²SCAN+rVV10": [0.4, 2.4, 3.9], "optB88-vdW": [2.4, 4.1, 5.3], "RPBE": [2.3, 4.0, 5.2], "range": [2.0, 1.7, 1.4], "range_without_RPBE": [2.0, 1.7, 1.4]}}, "from_the_gas": {"about": "Of an ideal gas that is trapped at every collision, and then either leaves or takes this step, on 15 sites a nm².", "collisions_per_site_and_s_at_10_Pa": [11000.0, 10000.0, 9200.0], "log10_chance_per_collision": {"rev-vdW-DF2": [0.0, 0.0, 0.0], "r²SCAN+rVV10": [0.0, 0.0, 0.0], "optB88-vdW": [0.0, 0.0, 0.0], "RPBE": [0.0, 0.0, 0.0], "range": [0.0, 0.0, 0.0], "range_without_RPBE": [0.0, 0.0, 0.0]}}}, "in_rev-vdW-DF2": {"apart": {"CHCCHO*": "C to 2 Rh (×2); C to 1 Rh; O to 2 Rh", "CHCCH*": "C to 2 Rh (×3)", "O*": "O to 4 Rh"}, "along_the_path": {"before": {"eV_against_the_top_on_the_structures_mesh": -1.11, "parting_C4–O6_Å": 1.36, "bonded": "C to 2 Rh (×2); C to 1 Rh; O to 2 Rh"}, "top": {"eV_against_the_top_on_the_structures_mesh": 0.0, "parting_C4–O6_Å": 2.08, "bonded": "C to 2 Rh (×2); C to 1 Rh; O to 2 Rh"}, "after": {"eV_against_the_top_on_the_structures_mesh": -0.99, "parting_C4–O6_Å": 3.78, "bonded": "C to 2 Rh (×3); O to 4 Rh"}}, "at_the_top": {"bonds_to_the_slab_Å": {"C1–Rh(s)": [2.04, 2.08], "C3–Rh(s)": [2.03, 2.13], "C4–Rh(s)": [1.97], "O6–Rh(s)": [1.95, 1.96]}, "own_bonds_Å": {"C1–H2": 1.1, "C1–C3": 1.43, "C3–C4": 1.37, "C4–H5": 1.09}, "bader_charge_e": -0.94, "bader_charges_e": {"C1": -0.19, "H2": 0.08, "C3": -0.2, "C4": -0.04, "H5": 0.14, "O6": -0.72}, "work_function_eV": {"clean": 5.37, "with_it": 5.06}, "d_band_centre_of_the_bonded_atoms_when_clean_eV": -1.69, "largest_move_of_a_slab_atom_Å": 0.17, "wavenumbers_cm-1": "347i 193 263 340 374 410 432 446 487 567 677 724 886 936 1025 1384 2979 3139", "structure_Å": "C1 0.00 0.00 1.53; H2 0.01 -0.53 2.49; C3 0.02 1.43 1.45; C4 0.74 2.52 1.89; H5 1.11 2.93 2.82; O6 0.08 4.44 1.44; Rh(s) -1.27 -0.64 0.07; Rh(s) 1.39 -0.60 0.10; Rh(s) -1.32 2.03 0.05; Rh(s) 1.53 2.14 0.12; Rh(s) -1.31 4.77 0.11; Rh(s) 1.46 4.80 0.10"}}, "notes": ["No barrier was sought between the gas and its adsorbed state."], "run_times": ["a search for a fragment's poses with the learned potential PET-MAD (86 atoms): 706 s on 16 vCPUs (Intel Xeon).", "a search for a step's saddles with the learned potential PET-MAD (86 atoms): 825 s on 16 vCPUs (Intel Xeon).", "rev-vdW-DF2 search for a saddle and its ends in our DFT code, with the learned potential PET-MAD choosing the steps (86 atoms): 896 s on 16 vCPUs (AMD EPYC).", "rev-vdW-DF2 relaxation of a slab in our DFT code (80 atoms): 67 s on 16 vCPUs (Intel Xeon).", "rev-vdW-DF2 single point on a slab in our DFT code, with a search for lower electronic states, 3 runs (80 to 86 atoms): 26 to 531 s each on 16 vCPUs (AMD EPYC).", "r²SCAN+rVV10 single point on a slab in our DFT code, with a search for lower electronic states, 2 runs (80 to 86 atoms): 309 to 634 s each on 16 vCPUs (Intel Xeon).", "optB88-vdW single point on a slab in our DFT code, with a search for lower electronic states, 2 runs (80 to 86 atoms): 58 to 98 s each on 16 vCPUs (AMD EPYC, Intel Xeon).", "RPBE single point on a slab in our DFT code, with a search for lower electronic states, 2 runs (80 to 86 atoms): 41 to 51 s each on 16 vCPUs (AMD EPYC, Intel Xeon).", "searches for saddles and their ends with a learned potential, and not DFT (86 atoms): 15 s on one shared H100.", "rev-vdW-DF2 force constants of an adsorbate by finite differences in our DFT code (86 atoms): 870 s on 16 vCPUs (Intel Xeon)."]}